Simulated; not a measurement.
{"formula": "Mg8Ag6Al", "space_group": "R-3", "property": "orbital make-up of the electronic states", "method": {"name": "r²SCAN, with Löwdin's projections of the states", "program": "our DFT code", "known_error": "In our tests on 61 crystals, our DFT code and VASP agreed within 0.05 eV on a centre and 1 point on a share nine times in ten, but another choice of orbitals often changes a share by 10 to 60% of itself, and typically moves a centre by 0.1 eV, or by 0.3 for an early metal's d and 0.7 for a metal's p."}, "notes": ["Our DFT code projects the states on free atoms' orbitals, made orthogonal by Löwdin's method, and our own script averages over energy, so counts and shares are approximate.", "A shell's centre is the mean energy of the middle 80% of its filled states, over all its element's atoms, and its marks are the means around their 10% and 90% points. Its count includes its share of the bonds, so a formally empty shell has one too.", "Energies are from the Fermi level, and states are counted down to −12 eV, or −17 for Al 3p. A shell may have gaps between its marks, so its centre is a mean and needn't be a level. Weight in a distant band can pull a mark far out, and the centre too.", "Densities of states are of both spins, and are converged to about 5%, except beside narrow peaks and in dips. Those at the Fermi level are averaged over about 0.1 eV, so beside a steep edge they take in its tail."], "caution": "Some of these results are doubtful; see the notes after them.", "structure": {"cell": {"a": 7.876, "c": 17.038}, "sites": [["Mg", "6c", 0, 0, 0.3337], ["Mg", "18f", 0.0007, 0.3372, 0.8825], ["Ag", "18f", 0.0002, 0.6748, 0.9513], ["Al", "3a", 0, 0, 0]], "relaxed_in": "r²SCAN", "starting_structure": "a calculated one from the Alexandria database"}, "values": {"filled_shells": {"Ag 4d": {"electrons_per_atom": 9.9, "centre_eV": -5.45, "lower_mark_eV": -6.1, "upper_mark_eV": -4.7}, "Al 3p": {"electrons_per_atom": 3.1, "centre_eV": -2.8, "lower_mark_eV": -6.2, "upper_mark_eV": -0.4}}, "states_at_the_fermi_level_per_eV_per_atom": 0.39, "mean_states_per_eV_per_atom_in_ranges_from_the_fermi_level": {"−1.5 to 0 eV": 0.36, "−0.3 to 0 eV": 0.41, "0 to 0.3 eV": 0.34, "0 to 1.5 eV": 0.25}, "shares_at_the_fermi_level_percent": {"Al 3p": 11, "Ag 4d": 3, "the rest": 86}, "states_at_the_fermi_level_per_eV_per_atom_of_its_element": {"Ag 4d": 0.028, "Al 3p": 0.66}}, "ground_state": {"method": "r²SCAN", "program": "our DFT code", "energy_above_hull_meV_per_atom": 76, "magnetic_order": "none"}, "notes_on_the_results": {"notes": ["Within 1.5 eV of the Fermi level the density of states, per eV and atom and averaged over about 0.1 eV, is highest (0.41) at −0.20 eV. Within 1.5 eV of the Fermi level it is lowest (0.19) at +1.10 eV.", "The rest of the states lies in shells that aren't named, such as most elements' outer s, or in no orbital, as between the atoms. At the Fermi level it is so large that the named shells are a poor description. Most metals' empty p shells aren't projected on, so their neighbours' counts and shares take in part of that weight."]}, "run_times": {"this_property": ["Our DFT code, r²SCAN single point with density of states (15 atoms, 6×6×6 k-mesh, 11×11×11 k-mesh for the density of states): 26 s on 16 vCPUs (AMD EPYC)."]}}